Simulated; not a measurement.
{"formula": "C13H11ClCuN3", "space_group": "Cmc2_1", "property": "band gap", "method": {"name": "HSE06, without phonons or spin–orbit coupling, but for the values that name the coupling", "program": "dft", "known_error": "In our tests on 80 compounds of Cu or Ag, HSE06 missed the measured gap by 0.35 eV on average, and was usually too narrow."}, "notes": ["HSE06's band edges were sought on its k-mesh, at points where the ground state's bands lie at or near their edges, and where its own levels pointed to a narrower gap. So a place that symmetry doesn't fix is usually taken from those bands, and is only rough.", "Coordinates of k are in the reciprocal axes of the conventional cell.", "The remaining notes are on the crystal's structure and ground state.", "r²SCAN binds monovalent Cu in halides too weakly against divalent Cu and the metal, by 0.3 to 0.5 eV for each Cu atom in our tests against measurement. So it makes the real CuCl, CuBr and CuI unstable, and halides with less Cu too stable."], "values": {"band_gap_eV": 2.47, "gap_type": "indirect", "valence_top_at": "zone-boundary point k = (1, 0, 0)", "conduction_bottom_at": "near k = (0.34, 0.04, 0)", "least_direct_gap_eV": 2.51, "least_direct_gap_at": "zone-boundary point k = (1, 0, 0)", "band_gap_with_spin_orbit_eV": 2.45}, "structure": {"cell": {"a": 13.833, "b": 11.519, "c": 7.121}, "sites": [["Cu", "4a", 0, 0.1105, 0.0022], ["C", "4a", 0, 0.4906, 0.2332], ["C", "8b", 0.0852, 0.3202, 0.1176], ["C", "8b", 0.0874, 0.4351, 0.196], ["C", "8b", 0.1724, 0.263, 0.0785], ["C", "8b", 0.1789, 0.4867, 0.2321], ["C", "8b", 0.2371, 0.0699, 0.6915], ["C", "8b", 0.2392, 0.1837, 0.6115], ["N", "4a", 0, 0.2661, 0.0797], ["N", "8b", 0.1537, 0.2384, 0.5751], ["H", "4a", 0, 0.4219, 0.7903], ["H", "8b", 0.0964, 0.1861, 0.5489], ["H", "8b", 0.157, 0.3093, 0.4917], ["H", "8b", 0.1699, 0.1766, 0.0172], ["H", "8b", 0.1676, 0.0297, 0.7197], ["H", "8b", 0.1805, 0.4268, 0.7925], ["Cl", "4a", 0, 0.054, 0.3749]], "relaxed_in": "r²SCAN+rVV10", "starting_structure": "a measured one from the Crystallography Open Database"}, "ground_state": {"method": "r²SCAN+rVV10", "program": "dft", "energy_above_hull_meV_per_atom": 166, "band_gap_eV": 1.5, "magnetic_order": "none"}, "notes_on_the_results": {"notes": ["The gap with spin–orbit coupling is HSE06's, less the 0.02 eV that the coupling takes from the gap in r²SCAN on this structure.", "The remaining notes are on the crystal's structure and ground state.", "Its volume ends 5% smaller than in the measured structure from which it began. The calculation leaves out thermal and zero-point expansion."]}, "run_times": {"this_property": ["HSE06 single point with band energies (58 atoms, 16 k-points, bands at 2 k-points): 60 s on 32 vCPUs (AMD EPYC).", "r²SCAN single point (58 atoms, 16 k-points): 22 s on 4 vCPUs (AMD EPYC).", "r²SCAN single point (58 atoms, 64 k-points): 21 s on 16 vCPUs (AMD EPYC).", "r²SCAN single point with band energies, 2 runs (58 atoms, 16 k-points): 21 s (bands at 23 k-points) and 37 s (bands at 47 k-points) on 16 vCPUs (AMD EPYC).", "r²SCAN+SOC single point with band energies (58 atoms, 16 k-points, with a search for the band edges over many further k-points): 1.9 min on 16 vCPUs (AMD EPYC).", "Together these used 86 vCPU-minutes.", "Of these, the runs added for a study of the band edges with spin–orbit coupling (methods run: r²SCAN, r²SCAN+SOC) used 54 vCPU-minutes.", "A calculation may also rest on runs that weren't added for it."]}}